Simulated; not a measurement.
{"formula": "K2PbUTe4", "space_group": "P2/m", "property": "refractive index and optical absorption", "method": {"name": "r²SCAN+rVV10 by independent particles, moved to HSE06's gap, without excitons, local fields, phonons or spin–orbit coupling", "program": "dft", "known_error": "We have no test on magnets, and in our tests on 54 other crystals with direct gaps over 1.2 eV, it missed the refractive index measured below the gap by 3% on average."}, "notes": ["Spin–orbit coupling, which is left out, splits a partly filled f shell, and may change the gap and this spectrum markedly.", "The onsets share the error of HSE06's gap. We have no test on such magnets, and in our tests on four magnetic dioxides of actinides HSE06 missed the measured gap by 0.3 eV on average.", "The remaining notes are on the crystal's structure and ground state.", "A partly filled 5f shell has several states in r²SCAN, and a calculation can end in one that is up to 0.1 eV per atom above the lowest, with another gap and another ranking of the magnetic orders.", "The ground state's moments on uranium are the spins alone, without the orbital moments that spin–orbit coupling brings. The real moments on uranium, and their order, may be quite different, or they may vanish.", "With moments on an open 5f shell, the gap in r²SCAN+rVV10 was typically one to two thirds of HSE06's in our tests, both without spin–orbit coupling, which may narrow them.", "With spin–orbit coupling a gap in r²SCAN+rVV10 is usually too narrow, so it needn't be nearer the real one than the gap without.", "r²SCAN+rVV10 can choose the wrong magnetic order, or give one to a crystal that really has none."], "structure": {"cell": {"a": 8.001, "b": 4.598, "c": 8.414, "beta": 107.89}, "sites": [["K", "1a", 0, 0, 0], ["K", "1e", 0.5, 0.5, 0], ["Pb", "1f", 0, 0.5, 0.5], ["U", "1g", 0.5, 0, 0.5], ["Te", "2m", 0.2575, 0, 0.715], ["Te", "2n", 0.2746, 0.5, 0.2873]], "relaxed_in": "r²SCAN+rVV10", "starting_structure": "a calculated one from the Alexandria database"}, "values": {"refractive_index_at_long_wavelengths": 2.64, "electronic_permittivity": 6.97, "refractive_index_at_589_nm": 3.11, "refractive_index_at_589_nm_by_polarisation": {"perpendicular to the ab plane": 2.68, "along a": 3.21, "along b": 3.41}, "birefringence_at_long_wavelengths": 0.305, "birefringence_at_589_nm": 0.728, "abbe_number": null, "onset_of_direct_absorption_at_1_per_μm_eV": 1.97, "onset_above_band_gap_eV": 0.42, "onset_of_direct_absorption_at_10_per_μm_eV": 2.32, "direct_absorption_at_589_nm_per_μm": 1.1, "efficiency_of_an_ideal_solar_cell_0.5_μm_thick_by_direct_absorption_percent": 18.0}, "ground_state": {"method": "r²SCAN+rVV10", "program": "dft", "energy_above_hull_meV_per_atom": 0, "magnetic_order": "antiferromagnetic"}, "notes_on_the_results": {"notes": ["Every transition is moved up by 0.81 eV, which makes the least direct gap 1.60 eV, as in HSE06. The band gap in HSE06 is 1.55 eV, and without phonons nothing is absorbed between the two.", "The transition across r²SCAN+rVV10's least direct gap is forbidden or nearly so: its Kane energy 2|p|²/m is under 0.01 eV. The first transition at that point whose mean Kane energy is 1 eV or more lies 2.33 eV higher.", "Direct absorption that is under 1 per μm, but can still matter in a thick piece, begins at the least direct gap of 1.60 eV.", "Some polarisation reaches 1 per μm at 1.93 eV, and at 2.14 eV all of them do, a spread of 0.21 eV. The first polarisation lies along b and the last nearly perpendicular to the ab plane, 90° apart. In between, the strongest absorption falls back to 1.7 per μm, at 2.08 eV.", "Up to 9 eV, the mean ε₂, smoothed by 0.1 eV, has peaks of 3.3 at 2.5 eV and 11 at 4.5 eV.", "Light of 589 nm lies above the direct gap, so the index there is the real part of a complex one, which we haven't tested and which can change fast with the wavelength. The mean index doesn't rise from 656 nm to 486, where it is 2.96 and 2.93, so it has no Abbe number.", "Sunlight (AM1.5G) offers 27.3 mA/cm² above the band gap of 1.55 eV, of which a film 500 nm thick on a mirror, with no reflection at its front, absorbs 15.8 by direct transitions. With only the radiative loss of a perfect absorber with that gap, a film's efficiency would be 18.0%. That is as uncertain as the absorption near the edge.", "The shift exceeds the gap that it corrects, so the strength of the absorption near the edge is uncertain. Where that absorption is strong, the index is uncertain too, even at long wavelengths. In a magnet one shift for all transitions is crude, and those within an ion's own shell, which colour many such crystals, are missing. With Pb and uranium, spin–orbit coupling could lower the edge by anything from almost nothing to about 1.2 eV, and no value from this spectrum is corrected for that. If p, d or f levels of Pb, uranium and Te form a band edge, spin–orbit coupling mixes them, which can brighten a weak or forbidden transition, though not one that parity forbids, and can shrink the spread between polarisations. r²SCAN+rVV10 misplaces the f levels of uranium, so the transitions from or to them are unreliable."]}, "run_times": {"this_property": ["HSE06 single point with band energies, 2 runs (16 atoms, 18 k-points, bands at 9 k-points, spin-polarised): 15 to 60 min each on 32 vCPUs (Intel Xeon).", "PBEsol+U single point, 2 runs (16 atoms, 6 k-points, spin-polarised): 16 s to 4.0 min each on 4 vCPUs (Intel Xeon).", "PBEsol+U search for the lowest filling of the orbitals (16 atoms, 6 k-points, spin-polarised, light settings): 5.1 min on 4 vCPUs (Intel Xeon).", "r²SCAN+rVV10 single point with independent-particle optics, 2 runs (16 atoms, 64 k-points, spin-polarised): 3.6 min (1 k-point for the optics, 52 empty bands) and 2.5 h (124 empty bands, k·p interpolation between the k-points) on 16 vCPUs (Intel Xeon).", "Together these used 82 vCPU-hours."]}}